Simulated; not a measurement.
{"title": "Pd dissolved in TaC", "series": ["Guests in TaC, between the sites", "Guests in TaC, on the C site", "Guests in TaC, on the Ta site", "Pd in conducting carbides, between the sites", "Pd in conducting carbides, on a metal's site", "Pd in conducting carbides, on a non-metal's site"], "method": "Plane-wave PAW DFT in our DFT code, in a neutral periodic cell of the ideal crystal, of fixed size, at 0 K, with no zero-point energy or spin–orbit coupling. The learned potential PET-OMat-S 1.0 proposed starting structures, and gives none of the values. r²SCAN relaxed them with quicker settings: a 2×2×2 k-mesh, a smearing of 0.2 eV, coarser grids, larger cores for a host's late metals, and plane waves that fade out around 390 eV. r²SCAN's energies are single points at those structures, on a 5×5×5 mesh (interpolated from a coarser one) with that cutoff at 390 eV and a search for lower electronic and magnetic states, and are extrapolated from a smearing of 0.1 eV to none. PBEsol, RPBE and optB86b-vdW gave single points on the coarse mesh, with spin only where r²SCAN has moments and with those structures stretched to each one's own lattice, and take r²SCAN's correction for the mesh. Tantalum has 13 valence electrons.", "definitions": "A solution energy is that of putting one guest atom in the crystal, and is positive where that costs energy. The guest comes from face-centred cubic Pd. A removed host atom goes to a reservoir at either of two limits. Each is where the host meets that pure element (body-centred cubic Ta; diamond) or, if that comes first, where the other element's vacancies cost nothing. Each method has its own limits, which are named as in r²SCAN. These are outer bounds, which ignore antisites, the host's other compounds and any that the guest would form. A relaxation volume is by how much the defect would swell a free crystal, from the cell's pressure. The strain energy is roughly what that swelling would take off the solution energy, and hasn't been taken off. A route's highest saddle includes the making of any vacancy, and so is its activation energy in equilibrium, along its easiest direction. Routes and sites that aren't listed aren't compared, and may be lower.", "known_errors": "These solution energies haven't been checked against measurements. Interstitials' barriers in compounds haven't been checked against measurements. In compounds, activation energies were on average 51% off the measured ones, and 9 of 10 were too high. That misses our mark for the values. In tests, a final mesh 1.6 times as dense moved 9 solution energies by 0.03 eV on average (0.9% of their size, and 0.06 eV at most). Cells of twice the size moved 15 solution energies by 0.05 eV on average (1.4% of their size, and 0.19 eV at most). VASP in our DFT code's place moved 9 solution energies by 0.01 eV on average (0.3% of their size, and 0.03 eV at most).", "host": {"name": "TaC", "structure": "rock salt", "space_group": "Fm-3m (225)", "r²SCAN lattice constants, Å": [4.462, 4.462, 4.462], "r²SCAN bulk modulus, GPa": 336, "supercell": "128 sites, at least 12.62 Å from their images", "formation energy, eV per atom": {"r²SCAN": -0.74, "PBEsol": -0.68, "RPBE": -0.65, "optB86b-vdW": -0.7}, "r²SCAN mean Bader charges, e": {"Ta": 2.01, "C": -2.01}, "r²SCAN chemical potentials, in eV from the pure elements'": {"Ta-rich (where C vacancies cost nothing)": {"Ta": -0.85, "C": -0.63}, "C-rich": {"Ta": -1.48, "C": 0.0}}}, "sites": {"on the Ta site": {"solution energy, eV": {"against pure Ta": {"r²SCAN": 4.68, "PBEsol": 4.8, "RPBE": 4.57, "optB86b-vdW": 4.69}, "Ta-rich (where C vacancies cost nothing)": {"r²SCAN": 3.84, "PBEsol": 3.86, "RPBE": 3.68, "optB86b-vdW": 3.9}, "C-rich": {"r²SCAN": 3.21, "PBEsol": 3.43, "RPBE": 3.26, "optB86b-vdW": 3.3}}, "agreement": "r²SCAN, PBEsol, RPBE and optB86b-vdW put its value against pure Ta from 4.57 to 4.80 eV, a spread of 5% of r²SCAN's value.", "in r²SCAN": {"guest's nearest atoms' distances, Å": {"C": [2.29, 2.29, 2.29, 2.3, 2.3, 2.3]}, "guest's Bader charge, e": 0.41, "guest's Bader volume, Å³": 12.9, "guest's moment, μB": 0.0, "relaxation volume, Å³": 1.5, "those distances in the perfect crystal, Å": {"C": [2.23, 2.23, 2.23, 2.23, 2.23, 2.23]}, "guest's distance from the site, Å": 0.0, "largest move of a host atom, Å": 0.08, "strain energy of the fixed cell, eV": 0.0, "atoms around the guest (x y z from it, Å)": "C 0.00 0.00 2.29; C 0.00 2.29 0.00; C 2.29 0.00 0.00; C -2.30 0.00 -0.01; C 0.00 -2.30 -0.01; C 0.00 0.00 -2.30; Ta 2.22 0.00 2.21; Ta 0.00 2.22 2.21; Ta 2.22 2.21 0.00; Ta -2.22 -2.22 0.00; Ta 0.00 -2.22 -2.22; Ta -2.22 0.00 -2.22; Ta 0.00 -2.22 2.22; Ta -2.22 0.00 2.22; Ta -2.22 2.22 -0.01; Ta 2.22 -2.22 -0.01; Ta 0.00 2.22 -2.23; Ta 2.22 0.00 -2.23"}}, "on the C site": {"solution energy, eV": {"against pure C": {"r²SCAN": 4.05, "PBEsol": 3.9, "RPBE": 3.93, "optB86b-vdW": 3.91}, "Ta-rich (where C vacancies cost nothing)": {"r²SCAN": 3.42, "PBEsol": 3.47, "RPBE": 3.52, "optB86b-vdW": 3.31}, "C-rich": {"r²SCAN": 4.05, "PBEsol": 3.9, "RPBE": 3.93, "optB86b-vdW": 3.91}}, "agreement": "r²SCAN, PBEsol, RPBE and optB86b-vdW put its value against pure C from 3.90 to 4.05 eV, a spread of 4% of r²SCAN's value.", "in r²SCAN": {"guest's nearest atoms' distances, Å": {"Ta": [2.48, 2.48, 2.48, 2.48, 2.48, 2.48], "C": [3.17, 3.17, 3.17, 3.17, 3.17, 3.17, 3.17, 3.17, 3.17, 3.17, 3.17, 3.17]}, "guest's Bader charge, e": -1.16, "guest's Bader volume, Å³": 16.6, "guest's moment, μB": 0.0, "relaxation volume, Å³": 13.4, "those distances in the perfect crystal, Å": {"Ta": [2.23, 2.23, 2.23, 2.23, 2.23, 2.23]}, "guest's distance from the site, Å": 0.0, "largest move of a host atom, Å": 0.25, "strain energy of the fixed cell, eV": 0.13, "atoms around the guest (x y z from it, Å)": "Ta 0.00 0.00 2.48; Ta -2.48 0.00 0.00; Ta 0.00 2.48 0.00; Ta 2.48 0.00 0.00; Ta 0.00 0.00 -2.48; Ta 0.00 -2.48 0.00; C 2.24 2.24 0.00; C -2.24 -2.24 0.00; C 0.00 2.24 2.24; C -2.24 0.00 -2.24; C 2.24 0.00 2.24; C -2.24 0.00 2.24; C -2.24 2.24 0.00; C 0.00 -2.24 -2.24; C 0.00 2.24 -2.24; C 2.24 0.00 -2.24; C 2.24 -2.24 0.00; C 0.00 -2.24 2.24"}}, "added, as an interstitial": {"solution energy, eV": {"r²SCAN": 8.61, "PBEsol": 8.39, "RPBE": 8.29, "optB86b-vdW": 8.38}, "agreement": "r²SCAN, PBEsol, RPBE and optB86b-vdW put it from 8.29 to 8.61 eV, a spread of 4% of r²SCAN's value.", "in r²SCAN": {"form": "The guest is on a site of C, 0.01 Å from its centre. An atom of C (2.0 Å from the guest) lies off the sites, 1.43 Å from an atom of C.", "guest's nearest atoms' distances, Å": {"C": [2.04], "Ta": [2.47, 2.47, 2.47, 2.48, 2.54, 2.54]}, "guest's Bader charge, e": -0.95, "guest's Bader volume, Å³": 15.6, "guest's moment, μB": 0.0, "relaxation volume, Å³": 22.1, "atoms around the guest (x y z from it, Å)": "C 1.36 0.67 1.36; Ta -0.02 -2.47 -0.02; Ta -2.47 -0.01 -0.03; Ta -0.03 -0.01 -2.47; Ta 0.06 2.47 0.06; Ta -0.17 -0.11 2.54; Ta 2.54 -0.11 -0.17; C -2.23 2.23 0.00; C 0.01 2.23 -2.23; C 2.24 -0.04 2.24; C -2.24 -2.25 -0.01; C -0.01 -2.25 -2.24; C -2.25 -0.01 -2.25; C -0.01 -2.25 2.25; C 2.25 -2.25 -0.01; C -2.29 -0.02 2.25; C 2.25 -0.02 -2.29; C 2.31 2.33 -0.08; C -0.08 2.33 2.32", "strain energy of the fixed cell, eV": 0.36}}}, "compared": {"Ta-rich (where C vacancies cost nothing)": {"lowest of these sites": {"r²SCAN": "C site", "PBEsol": "C site", "RPBE": "C site", "optB86b-vdW": "C site"}, "each route's highest saddle over the guest on its lowest site, or in a pair with a vacancy where that lies lower, eV": {"as an interstitial": {"r²SCAN": 7.45, "PBEsol": 7.55, "RPBE": 7.18, "optB86b-vdW": 7.55}, "by C vacancies": {"r²SCAN": 3.32, "PBEsol": 3.2, "RPBE": 3.07, "optB86b-vdW": 3.27}}, "such a pair's depth under the lowest site, with its vacancy paid for and with no clusters, eV": {"on C sites": {"r²SCAN": 0.11, "PBEsol": 0.12, "RPBE": 0.14, "optB86b-vdW": 0.12}}, "lowest of these routes": {"r²SCAN": "by C vacancies", "PBEsol": "by C vacancies", "RPBE": "by C vacancies", "optB86b-vdW": "by C vacancies"}}, "C-rich": {"lowest of these sites": {"r²SCAN": "Ta site", "PBEsol": "Ta site", "RPBE": "Ta site", "optB86b-vdW": "Ta site"}, "each route's highest saddle over the guest on its lowest site, eV": {"as an interstitial": {"r²SCAN": 7.55, "PBEsol": 7.48, "RPBE": 7.3, "optB86b-vdW": 7.44}, "by C vacancies": {"r²SCAN": 4.68, "PBEsol": 3.99, "RPBE": 4.02, "optB86b-vdW": 4.35}}, "lowest of these routes": {"r²SCAN": "by C vacancies", "PBEsol": "by C vacancies", "RPBE": "by C vacancies", "optB86b-vdW": "by C vacancies"}}}, "run_times": ["r²SCAN relaxation of the perfect supercell, in our DFT code (128 atoms): 65 s on 16 vCPUs (AMD EPYC).", "r²SCAN single points at the full cutoff, on the fine mesh with a search for lower electronic states, and on the coarse mesh, in our DFT code (128 atoms): 639 s on 16 vCPUs (AMD EPYC).", "single points in PBEsol, RPBE, optB86b-vdW, in our DFT code (128 atoms): 100 s on 8 vCPUs (AMD EPYC).", "relaxations of a reference crystal or molecule in each functional, in our DFT code, 8 runs (1 to 8 atoms): 4 to 12 s each on 8 vCPUs (AMD EPYC, Intel Xeon).", "a search for single sites' forms with the learned potential PET-OMat-S 1.0, which only proposes structures, 2 runs (128 atoms): 60 to 92 s each on 4 vCPUs (Intel Xeon).", "r²SCAN relaxations of one site, in our DFT code, 2 runs (128 atoms): 82 to 113 s each on 8 vCPUs (AMD EPYC).", "r²SCAN single points at the full cutoff, on the fine mesh with a search for lower electronic states, and on the coarse mesh, in our DFT code, 6 runs (128 to 129 atoms): 27 to 36 s each on one H100.", "single points in PBEsol, RPBE, optB86b-vdW, in our DFT code, 3 runs (128 to 129 atoms): 12 to 27 s each on one H100.", "a search for forms and paths with the learned potential PET-OMat-S 1.0, which only proposes structures (129 atoms): 837 s on 8 vCPUs (AMD EPYC).", "a stretch of the search for the lowest path, which is many r²SCAN relaxations and elastic bands, in our DFT code (129 atoms): 286 s on one H100."]}